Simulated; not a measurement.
{"material": "amorphous SiO₂/largely crystalline HfO₂ with an oxide layer of 75% Sc and 25% Sm", "family": "dipole layers between amorphous silica and largely crystalline hafnia", "design": {"dopant": "Sm", "codopant": "Sc", "share": 75}, "added_cations_1e14_per_cm2": {"Sc": 5.44, "Sm": 1.81}, "method": "Learned potentials made this structure. NEP89 quenched the two films, and PET-MAD relaxed them, and then, with every mass set to 25 u, melted the middle of the stack at 5000 K, held it at 3200 K for 4.5 ps, cooled it to 1400 K in 9 ps and then to 100 K, and relaxed it. r²SCAN in our DFT code at 500 eV (PAW, Γ point, dipole correction) then relaxed it for up to 12 steps, towards 0.12 eV/Å. Atoms tagged 0 stayed where the potentials put them, and those tagged 2 moved as one body. The undoped stacks' and crystalline oxides' values were calculated beforehand in our DFT code, with the same PAW files. A threshold shift is the vacuum step of a blank, which is the same stack with a layer of HfO₂, less this stack's. The learned potential is poor for open 4f shells, so it melted Y in place of Sm, and only the DFT relaxation tells the two apart. There Sm is trivalent, with its 4f electrons held in the core, so their levels are left out of the gap.", "check_against_measurements": "This method missed its check: for six elements, differences between mean shifts were 0.32 V off, where 0.25 was allowed and predicting no change gives 0.44. That supports a large change's direction, and not its size. The other quantities are unchecked. Measured with Sc alone, in other stacks: −0.05 V for a whole film of its oxide, with fixed charge taken out (Adachi et al., ECS Transactions 11(4), 157, 2007). No measured shift was compared for Sm.", "limits": "There is no silicon channel, gate metal or fixed charge, and the layer was put at the interface by hand. The potentials have no explicit long-range electrostatics. PET-MAD's energies favour large dipoles more than r²SCAN's do, so it probably exaggerates differences between layers. The slab's free faces can set its gap. The melt's height is fixed by an assumed volume for each oxide, which the added thickness mostly repeats.", "note": "This is one small glass. Its step scatters from glass to glass by 0.6 to 1.2 V, depending on the layer, so only the mean of many is a prediction. A state's shares are as our DFT code divides it among the atoms, and another division would give other shares.", "caution": "Some of these results are doubtful; see the notes after them.", "zero_of_the_shifts": "The blank only adds HfO₂ to HfO₂, which should shift nothing, yet its vacuum step lies 0.26 ± 0.05 V from that of the stack with no layer, for an unknown cause. So the zero of these shifts is unsure by about that much, and those from the blank were mostly more negative than the measured ones. This layer's mean shift is negative from the blank and positive from the stack with no layer, so the calculation doesn't show which way it moves a threshold.", "threshold_shift_of_all_cells_V": {"mean": -0.193, "standard_error": 0.064, "cells": 128, "mean_from_the_stack_with_no_layer": 0.072}, "r2SCAN": {"vacuum_step_hafnia_less_silica_eV": -0.174, "slab_gap_eV": 3.759, "highest_filled_state_shares": {"Si": 0.0, "O": 0.94, "Hf": 0.06, "Sm": 0.0, "Sc": 0.0}, "lowest_empty_state_shares": {"Si": 0.0, "O": 0.52, "Hf": 0.39, "Sm": 0.0, "Sc": 0.08}, "threshold_shift_V": -0.987, "largest_force_left_eV_per_angstrom": 0.114, "dopants": {"Sc": {"effective_coordination_number": 4.76, "oxygen_bond_angstrom": 2.089, "share_of_its_oxygens_on_Si": 0.32, "share_of_its_oxygens_on_Hf": 0.76}, "Sm": {"effective_coordination_number": 4.9, "oxygen_bond_angstrom": 2.309, "share_of_its_oxygens_on_Si": 0.55, "share_of_its_oxygens_on_Hf": 0.45}}, "Si_O_Si_bridges": 43, "oxygens_on_one_Si": 10, "O_O_bonds": 0}, "structure_from_the_learned_potentials": {"cell_angstrom": [10.5, 10.5, 29.0], "elements": "Si Si O O Si O Si O Si Si O O O O O O Si O O Si O O Si O O O O O Si O O O O Si O O Si Si O O Si O Si Si O O Si Si O O O O O O Si O O O O O O O Si O O Si O Si Si O O Si O O O O O O Hf O Hf O O O Hf O O O O O O O Hf O O Hf O O O Hf O Hf Hf Hf Hf O Hf O Hf Hf O Hf O O O O O Hf O O Hf Hf O O Hf Hf O O O O O O O O O Hf Hf O O O Hf O Hf Hf Sm Sc Sc Sc O Sc O O Sc Sm O O O Sc O O O O O O", "tags": "01010000111000011101111001001111111001100001110001010110001110011110111022211112211121111122122211112122122121122121211221212111121112221121111211111111111111111111", "positions_angstrom": [[4.026, 0.804, 6.047], [6.076, 4.044, 13.154], [7.85, 9.579, 5.201], [8.055, 5.643, 9.795], [6.425, 9.243, 5.959], [7.815, 1.216, 8.415], [9.622, 6.257, 5.876], [5.628, 2.714, 8.694], [4.961, 7.808, 10.915], [2.719, 2.495, 10.624], [1.511, 5.503, 11.583], [0.784, 2.546, 5.356], [5.471, 4.987, 5.407], [0.204, 5.222, 5.176], [9.85, 6.064, 7.495], [6.058, 7.515, 9.738], [6.828, 1.95, 9.485], [1.896, 9.947, 9.487], [6.724, 6.075, 7.468], [6.658, 6.158, 9.087], [0.015, 4.349, 9.621], [3.563, 3.774, 10.137], [0.489, 4.263, 11.172], [9.876, 7.841, 5.529], [8.093, 5.905, 5.367], [4.566, 9.386, 10.764], [2.8, 4.302, 5.295], [1.184, 4.244, 7.369], [8.147, 4.406, 10.871], [6.063, 1.03, 10.588], [1.625, 6.238, 8.99], [2.183, 1.943, 9.22], [9.863, 7.539, 16.874], [4.669, 3.979, 8.976], [5.575, 5.104, 9.619], [3.598, 0.368, 7.58], [8.024, 10.09, 8.324], [1.994, 6.69, 10.494], [5.523, 7.411, 12.382], [4.524, 2.376, 5.891], [1.084, 0.961, 5.659], [5.212, 10.276, 5.575], [9.383, 9.387, 5.771], [8.677, 9.521, 11.342], [7.942, 3.921, 16.248], [3.637, 1.45, 11.494], [1.238, 4.073, 5.757], [2.177, 0.593, 8.369], [4.113, 4.438, 7.548], [5.096, 0.045, 13.043], [6.049, 7.687, 5.56], [3.558, 6.965, 10.705], [2.629, 0.649, 5.178], [8.035, 9.529, 9.823], [4.89, 0.31, 11.452], [6.734, 9.429, 7.561], [9.28, 9.691, 7.376], [1.032, 0.646, 7.247], [7.831, 2.985, 10.215], [1.413, 2.964, 11.492], [1.04, 7.905, 10.847], [10.432, 10.447, 5.078], [4.257, 4.004, 5.99], [8.586, 8.001, 11.888], [6.995, 4.729, 11.952], [1.143, 9.513, 10.866], [10.173, 10.102, 10.984], [0.467, 5.274, 8.389], [1.885, 9.3, 13.756], [9.508, 4.348, 11.826], [1.946, 9.878, 12.216], [6.55, 6.152, 5.874], [5.449, 9.91, 23.11], [7.915, 8.491, 21.768], [2.899, 10.034, 23.224], [7.142, 8.451, 14.326], [9.128, 6.565, 14.426], [0.18, 1.283, 21.208], [2.37, 3.786, 16.523], [10.422, 10.062, 23.267], [9.751, 1.487, 22.914], [2.103, 5.697, 15.648], [0.207, 8.37, 21.283], [4.451, 8.85, 16.137], [9.518, 4.825, 22.781], [4.683, 6.414, 15.179], [4.271, 10.329, 18.454], [9.11, 5.332, 18.472], [1.219, 3.113, 19.57], [0.189, 4.959, 21.092], [3.01, 6.691, 23.151], [7.939, 4.639, 21.597], [5.284, 1.388, 19.155], [0.514, 3.15, 23.06], [8.384, 6.517, 23.241], [6.67, 10.095, 21.541], [2.527, 0.047, 14.605], [2.88, 7.983, 13.832], [5.259, 5.223, 21.034], [5.391, 8.58, 18.855], [5.479, 1.435, 21.305], [8.275, 0.023, 17.914], [4.154, 8.374, 22.662], [1.844, 3.146, 21.535], [9.196, 8.464, 15.171], [2.667, 8.4, 21.248], [1.555, 10.097, 21.617], [6.765, 1.739, 17.898], [4.206, 1.187, 22.914], [0.696, 1.34, 18.696], [2.535, 5.022, 18.267], [9.576, 8.166, 22.818], [0.324, 6.577, 23.123], [5.196, 8.676, 20.908], [2.744, 4.939, 21.307], [4.168, 2.96, 19.439], [5.732, 1.878, 23.922], [4.48, 4.852, 19.037], [7.478, 6.484, 16.58], [8.601, 3.097, 23.623], [6.88, 6.466, 21.724], [0.594, 4.94, 18.941], [7.99, 1.007, 22.193], [4.377, 4.241, 16.823], [4.273, 5.074, 22.816], [8.163, 7.209, 18.329], [2.082, 8.718, 17.09], [8.307, 10.289, 15.876], [6.945, 8.781, 17.651], [3.43, 3.151, 22.985], [1.455, 10.157, 19.525], [6.82, 7.082, 19.762], [1.073, 6.861, 19.382], [5.502, 6.903, 23.098], [2.684, 1.282, 21.393], [1.637, 6.601, 21.553], [6.132, 5.07, 16.213], [0.353, 4.158, 17.004], [5.962, 4.43, 23.602], [6.741, 10.364, 19.576], [3.28, 10.478, 16.517], [4.433, 6.916, 18.306], [0.594, 8.65, 18.448], [6.791, 2.944, 22.683], [3.041, 5.542, 13.748], [3.243, 7.094, 16.625], [7.98, 3.404, 18.124], [3.988, 1.889, 13.976], [4.666, 1.156, 15.636], [5.022, 8.231, 14.338], [10.353, 10.386, 17.503], [2.686, 3.287, 14.602], [7.566, 6.852, 13.088], [7.013, 0.484, 14.182], [4.499, 4.168, 12.891], [9.216, 1.824, 18.656], [6.361, 4.598, 18.34], [9.336, 5.408, 16.125], [0.362, 8.986, 14.251], [6.232, 2.496, 13.595], [2.131, 1.707, 17.251], [9.1, 8.868, 19.026], [6.655, 5.081, 14.252], [8.062, 0.035, 12.429]]}, "structure_after_r2SCAN": {"cell_angstrom": [10.5, 10.5, 29.0], "elements": "Si Si O O Si O Si O Si Si O O O O O O Si O O Si O O Si O O O O O Si O O O O Si O O Si Si O O Si O Si Si O O Si Si O O O O O O Si O O O O O O O Si O O Si O Si Si O O Si O O O O O O Hf O Hf O O O Hf O O O O O O O Hf O O Hf O O O Hf O Hf Hf Hf Hf O Hf O Hf Hf O Hf O O O O O Hf O O Hf Hf O O Hf Hf O O O O O O O O O Hf Hf O O O Hf O Hf Hf Sm Sc Sc Sc O Sc O O Sc Sm O O O Sc O O O O O O", "tags": "01010000111000011101111001001111111001100001110001010110001110011110111022211112211121111122122211112122122121122121211221212111121112221121111211111111111111111111", "positions_angstrom": [[4.026, 0.804, 6.047], [6.11, 4.386, 13.094], [7.85, 9.579, 5.201], [8.101, 5.728, 9.732], [6.425, 9.243, 5.959], [7.815, 1.216, 8.415], [9.622, 6.257, 5.876], [5.628, 2.714, 8.694], [4.958, 7.922, 10.907], [2.721, 2.551, 10.611], [1.514, 5.572, 11.54], [0.784, 2.546, 5.356], [5.471, 4.987, 5.407], [0.204, 5.222, 5.176], [9.85, 6.064, 7.495], [6.029, 7.55, 9.729], [6.864, 2.003, 9.488], [1.963, 9.887, 9.42], [6.724, 6.075, 7.468], [6.664, 6.202, 9.086], [0.052, 4.343, 9.622], [3.523, 3.834, 10.071], [0.513, 4.31, 11.181], [9.876, 7.841, 5.529], [8.093, 5.905, 5.367], [4.567, 9.504, 10.757], [2.8, 4.302, 5.295], [1.184, 4.244, 7.369], [8.173, 4.529, 10.851], [6.131, 1.091, 10.609], [1.57, 6.32, 8.989], [2.153, 1.916, 9.259], [9.962, 8.158, 16.842], [4.693, 3.999, 8.97], [5.609, 5.114, 9.617], [3.598, 0.368, 7.58], [8.024, 10.09, 8.324], [1.993, 6.767, 10.48], [5.496, 7.605, 12.4], [4.524, 2.376, 5.891], [1.084, 0.961, 5.659], [5.212, 10.276, 5.575], [9.383, 9.387, 5.771], [8.746, 9.651, 11.275], [8.039, 4.554, 16.258], [3.724, 1.603, 11.481], [1.238, 4.073, 5.757], [2.177, 0.593, 8.369], [4.113, 4.438, 7.548], [5.171, 0.19, 13.039], [6.049, 7.687, 5.56], [3.565, 7.038, 10.716], [2.629, 0.649, 5.178], [8.0, 9.541, 9.814], [4.926, 0.422, 11.458], [6.734, 9.429, 7.561], [9.28, 9.691, 7.376], [1.032, 0.646, 7.247], [7.815, 3.1, 10.21], [1.442, 3.02, 11.513], [1.132, 8.003, 10.98], [10.432, 10.447, 5.078], [4.257, 4.004, 5.99], [8.661, 8.158, 11.867], [7.066, 5.014, 11.914], [1.19, 9.607, 10.824], [10.213, 10.177, 10.763], [0.467, 5.274, 8.389], [1.925, 9.814, 13.716], [9.528, 4.414, 11.812], [1.932, 10.212, 12.117], [6.55, 6.152, 5.874], [5.498, 10.674, 23.07], [7.963, 9.255, 21.728], [2.948, 10.798, 23.183], [7.225, 8.872, 14.247], [9.226, 6.998, 14.414], [0.233, 2.051, 21.164], [2.486, 4.398, 16.509], [10.471, 10.825, 23.226], [9.799, 2.251, 22.873], [2.205, 6.289, 15.609], [0.253, 9.12, 21.242], [4.508, 9.492, 16.016], [9.566, 5.588, 22.74], [4.801, 6.994, 15.178], [4.357, 11.016, 18.344], [9.202, 5.998, 18.421], [1.308, 3.842, 19.523], [0.25, 5.703, 21.044], [3.059, 7.455, 23.111], [7.988, 5.403, 21.556], [5.344, 2.082, 19.082], [0.563, 3.914, 23.02], [8.432, 7.28, 23.201], [6.719, 10.859, 21.5], [2.536, 0.626, 14.488], [2.944, 8.532, 13.855], [5.316, 5.964, 20.99], [5.473, 9.273, 18.821], [5.527, 2.199, 21.264], [8.358, 0.679, 17.851], [4.202, 9.137, 22.622], [1.892, 3.91, 21.494], [9.25, 8.928, 15.114], [2.715, 9.164, 21.207], [1.604, 10.861, 21.577], [6.819, 2.42, 17.83], [4.254, 1.951, 22.874], [0.752, 2.065, 18.663], [2.634, 5.757, 18.209], [9.625, 8.93, 22.778], [0.372, 7.34, 23.082], [5.265, 9.403, 20.873], [2.793, 5.702, 21.267], [4.241, 3.665, 19.383], [5.78, 2.641, 23.882], [4.56, 5.56, 19.015], [7.573, 7.136, 16.492], [8.65, 3.86, 23.582], [6.928, 7.229, 21.684], [0.7, 5.668, 18.907], [8.038, 1.77, 22.152], [4.472, 4.842, 16.798], [4.322, 5.838, 22.776], [8.223, 7.872, 18.247], [2.154, 9.374, 17.035], [8.449, 10.767, 15.833], [7.0, 9.45, 17.595], [3.479, 3.915, 22.945], [1.508, 10.884, 19.485], [6.908, 7.797, 19.709], [1.156, 7.598, 19.348], [5.551, 7.667, 23.058], [2.732, 2.046, 21.353], [1.686, 7.365, 21.513], [6.208, 5.701, 16.192], [0.467, 4.77, 17.011], [6.011, 5.194, 23.562], [6.799, 11.067, 19.522], [3.329, 11.103, 16.44], [4.539, 7.607, 18.234], [0.67, 9.369, 18.401], [6.84, 3.708, 22.642], [3.163, 6.078, 13.656], [3.308, 7.724, 16.566], [8.049, 4.072, 18.143], [3.969, 2.438, 13.881], [4.676, 1.779, 15.534], [5.084, 8.792, 14.26], [10.434, 11.11, 17.469], [2.733, 3.856, 14.59], [7.602, 7.171, 13.151], [7.151, 0.884, 14.083], [4.532, 4.461, 12.821], [9.258, 2.491, 18.644], [6.444, 5.31, 18.318], [9.466, 5.963, 16.152], [0.403, 9.492, 14.197], [6.294, 2.835, 13.43], [2.22, 2.345, 17.215], [9.167, 9.539, 18.935], [6.632, 5.424, 14.218], [8.227, 0.254, 12.315]]}, "notes_on_the_results": {"known_limit": "Where our DFT code holds a lanthanide's 4f shell in the core, it uses pslibrary's PAW files with an added f projector. That projector was set by agreement with VASP, so a repeat in VASP isn't wholly independent. "}, "run_times": ["melt and quench of 2 cells with the learned potential PET-MAD, 64 runs (164 atoms): 2,531 to 5,647 s each on 4 vCPUs (AMD EPYC, Intel Xeon).", "r²SCAN relaxation in our DFT code, 128 runs (164 atoms): 131 to 772 s each on 16 vCPUs (AMD EPYC, Intel Xeon).", "HSE06 single point in our DFT code, 4 runs (164 atoms): 539 to 1,003 s each on 16 vCPUs (AMD EPYC, Intel Xeon)."]}